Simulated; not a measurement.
{"formula": "CsRb2Bi2Cl9", "space_group": "P-3m1", "property": "refractive index and optical absorption", "method": {"name": "r²SCAN+rVV10 by independent particles, moved to HSE06's gap, without excitons, local fields, phonons or spin–orbit coupling", "program": "dft", "known_error": "In our tests on 54 crystals with direct gaps over 1.2 eV, it missed the refractive index measured below the gap by 3% on average, while Abbe numbers were about a quarter too high, and absorption near the edge was often only half the measured."}, "notes": ["If p, d or f levels of Bi form a band edge, spin–orbit coupling mixes them, which can shrink the spread between polarisations.", "The onsets share the error of HSE06's gap. In our tests on 56 compounds of Tl, Pb or Bi, HSE06 without spin–orbit coupling missed the measured gap by 0.5 eV on average, and was usually too wide.", "The remaining notes are on the crystal's structure and ground state.", "Without spin–orbit coupling, the gap in r²SCAN+rVV10 of a compound of Pb, Bi or Po can be far wider than the real one, as it is in PbTe and Bi₂Te₃.", "With spin–orbit coupling a gap in r²SCAN+rVV10 is usually too narrow, so it needn't be nearer the real one than the gap without."], "caution": "Some of these results are doubtful; see the notes after them.", "structure": {"cell": {"a": 7.484, "c": 9.303}, "sites": [["Cs", "1a", 0, 0, 0], ["Rb", "2d", "1/3", "2/3", 0.3477], ["Bi", "2d", "1/3", "2/3", 0.8065], ["Cl", "3e", 0.5, 0, 0], ["Cl", "6i", 0.166, 0.834, 0.6563]], "relaxed_in": "r²SCAN+rVV10", "starting_structure": "a calculated one, made by putting other elements into a structure from the Materials Project or the Crystallography Open Database and relaxing it with the learned potential PET-OMat"}, "values": {"refractive_index_at_long_wavelengths": 1.9, "electronic_permittivity": 3.61, "refractive_index_at_589_nm": 1.97, "refractive_index_at_589_nm_by_polarisation": {"across c": 1.97, "along c": 1.98}, "birefringence_at_long_wavelengths": 0.011, "birefringence_at_589_nm": 0.013, "abbe_number": 16, "onset_of_direct_absorption_at_1_per_μm_eV": 3.85, "onset_above_band_gap_eV": 0.04, "onset_of_direct_absorption_at_10_per_μm_eV": 4.14, "direct_absorption_at_589_nm_per_μm": 0, "efficiency_of_an_ideal_solar_cell_0.5_μm_thick_by_direct_absorption_percent": 0.2}, "ground_state": {"method": "r²SCAN+rVV10", "program": "dft", "energy_above_hull_meV_per_atom": 26, "magnetic_order": "none"}, "notes_on_the_results": {"notes": ["Every transition is moved up by 0.45 eV, which makes the least direct gap 3.81 eV, as in HSE06. That is also its band gap.", "The transition across r²SCAN+rVV10's least direct gap, at Γ, is allowed: its Kane energy 2|p|²/m is 2.44 eV, as a mean over polarisations (0.00 across c and 7.3 along c).", "Some polarisation reaches 1 per μm at 3.81 eV, and at 4.06 eV all of them do, a spread of 0.24 eV. By axis, it is first reached at 4.06 eV across c and 3.81 eV along c.", "Up to 11 eV, the mean ε₂, smoothed by 0.1 eV, has peaks of 4.2 at 4.5 eV, 3.6 at 5.4 eV, 4.9 at 6.2 eV and 3.4 at 9.8 eV.", "Spin–orbit coupling, which is left out, narrows the least direct gap by 0.98 eV, and may move the onsets by as much. A solar cell's efficiency could be far from this one.", "The remaining notes are on the crystal's structure and ground state.", "The crystal's relaxation began in space group P321 with 14 atoms in the primitive cell, and ended within 0.03 Å of the higher symmetry of space group P-3m1."]}, "run_times": {"this_property": ["HSE06 single point with band energies (14 atoms, 18 k-points, bands at 3 k-points): 49 s on 16 vCPUs (Intel Xeon).", "r²SCAN+rVV10 single point with independent-particle optics (14 atoms, 36 k-points, 139 bands, k·p interpolation between the k-points): 2.1 min on 4 vCPUs (Intel Xeon).", "r²SCAN+rVV10 single point with independent-particle optics (14 atoms, 36 k-points, 1 k-point for the optics, 33 empty bands): 65 s on 4 vCPUs (Intel Xeon).", "Together these used 26 vCPU-minutes."]}}